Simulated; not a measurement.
{"material": "Sc₅Sn₃ on GaAs(001)", "family": "metallic compounds on III–V and II–VI semiconductors", "design": {"semiconductor": "GaAs", "face": "(001)", "contact": "Sc5Sn3"}, "name": "Sc₅Sn₃ on GaAs(001)", "semiconductor": "GaAs", "semiconductor_face": "(001)", "contact": "Sc5Sn3", "contact_structure": "relaxed from COD 8104090", "contact_space_group": "P6_3/mcm", "spin": "none, so any magnetic order is left out", "terminating_element": null, "segregated_element": null, "method": "Periodic cells of alternating semiconductor and contact, each with two interfaces and its own orientation of the contact, which takes the strain. The learned potential PET-MAD chose each cell's endings and arrangement. Our DFT code then relaxed all but the semiconductor's middle in r²SCAN (PAW, 480 eV). A barrier joins r²SCAN's Fermi level to the bulk's HSE06 band edges through the electrostatic potential in that middle, with spin–orbit coupling in the valence edge. It and the interface energy are means of the cell's two interfaces. The interface energy is against the bulk semiconductor and the strained contact, whose strain energy is the learned potential's, at the chemical potentials given, which are in the middle of any range that is left free, and against the pure element for any added atoms. That with no reservoir has each cell at the potentials that favour it least, of those that the two crystals allow. A relaxation has settled once its forces are under 0.12 eV/Å and the next step promises under 0.03 eV, or once they are under 0.35 eV/Å and two steps have gained under 0.03 eV.", "check_against_measurements": {"summary": "This method failed its comparison with measurements on such contacts. Against 47 published barriers of cleanly laid contacts on III–V crystals, nearly all pure metals and two on an antimony-covered face, it was 0.30 eV off (root mean square), and 0.19 eV too low on average. The difference between two contacts on one crystal was 0.22 eV off, which is worse than the 0.17 eV of predicting none, though the difference between two semiconductors under one metal did beat that. These compounds, the ordered alloys and interface energies are unchecked. So these values are this method's, and aren't known to be a real contact's.", "properties": {}}, "notes": ["arsenic's chemical potential is against its layers as r²SCAN relaxed them, which lie much further apart than in grey arsenic", "every interface is clean and at 0 K; the search lets the outer 3 to 4 Å of each crystal mix, which for a reactive metal can take up most or all of the contact, as that may be only 11 Å thick", "the search is short and can miss the lowest arrangement, and the barriers have no image lowering or band bending", "the k-mesh is shifted to leave out the zone's centre, so states at a band's very edge aren't sampled; a negative barrier means that the Fermi level lies in the band, and its size is rough", "VASP supplied the band edges' small steps from the k-mesh to the true extrema, and the spin–orbit shift"], "caution": "Some of these results are doubtful; see the notes after them.", "electron_barrier_eV": 0.41, "hole_barrier_eV": 0.81, "hse06_band_gap_eV": 1.23, "interface_energy_J_per_m2": -0.6, "interface_energy_with_no_reservoir_J_per_m2": 0.39, "values_are": "means over the cells", "cells_without_a_result": 0, "barrier_standard_error_eV": 0.14, "barrier_standard_error_is": "from the difference between a cell's two interfaces", "chemical_potentials_against_the_elements_eV": {"Ga": -0.45, "As": -0.45, "Sc": -0.66, "Sn": -1.1}, "cells": [{"contact_face": "(10-10)", "contact_strains_percent": [-1.3, -4.8], "area_angstrom2": 96.5, "formula": "As54Ga48Sc42Sn16", "electron_barrier_eV": 0.48, "hole_barrier_eV": 0.75, "interface_energy_J_per_m2": -0.57, "rough_electron_barriers_at_the_semiconductors_upper_and_lower_faces_from_the_field_in_its_middle_eV": [0.19, 0.76], "k_mesh": [4, 2, 1], "largest_force_eV_per_angstrom": 0.118, "relaxation_settled": true, "thickest_mixed_layer_angstrom": 3.4, "contact_atoms": 58, "contact_atoms_over_3.6_angstrom_from_the_semiconductors": 28, "structure_from_the_learned_potential": {"lattice_angstrom": [[8.019, 0.0, 0.0], [0.0, 12.029, 0.0], [0.377, 0.772, 37.101]], "species": ["Sc", "Sc", "Sn", "Sn", "Sc", "Sn", "Sc", "Sn", "Sc", "Sc", "Sc", "Sc", "Sc", "Sc", "As", "As", "Sc", "Sc", "As", "As", "As", "As", "Ga", "Ga", "Ga", "Sc", "Ga", "Ga", "Ga", "As", "As", "As", "As", "As", "As", "Ga", "Ga", "Ga", "Ga", "Ga", "Ga", "As", "As", "As", "As", "As", "As", "Ga", "Ga", "Ga", "Ga", "Ga", "Ga", "As", "As", "As", "As", "As", "As", "Ga", "Ga", "Ga", "Ga", "Ga", "Ga", "As", "As", "As", "As", "As", "As", "Ga", "Ga", "Ga", "Ga", "Ga", "Ga", "As", "As", "As", "As", "As", "As", "Ga", "Ga", "Ga", "Ga", "Ga", "Ga", "As", "As", "As", "As", "As", "As", "Ga", "Ga", "Ga", "Ga", "Ga", "Ga", "As", "As", "As", "As", "As", "As", "Ga", "Ga", "Ga", "Ga", "Ga", "Ga", "As", "Sc", "As", "Sc", "As", "As", "Sc", "As", "Sc", "Sc", "Sc", "Sc", "Sc", "Sc", "As", "Sc", "Sn", "Sn", "Sn", "Sn", "Sc", "Sc", "Sc", "Sc", "Sc", "Sc", "Sc", "Sc", "Sc", "Sc", "Sc", "Sn", "Sn", "Sn", "Sn", "Sn", "Sn", "Sn", "Sn", "Sc", "Sc", "Sc", "Sc", "Sc", "Sc", "Sc", "Sc"], "cartesian_positions_angstrom": [[7.402, 4.347, -15.08], [3.714, 7.364, -15.097], [2.371, 4.302, -15.107], [0.729, 7.364, -15.048], [3.735, 1.271, -15.007], [0.711, 1.268, -14.975], [7.331, 10.342, -14.961], [2.367, 10.333, -14.899], [4.676, 4.379, -13.411], [6.477, 7.41, -13.29], [6.475, 1.327, -13.145], [4.449, 10.288, -12.736], [1.611, 2.82, -12.658], [1.65, 5.812, -12.678], [7.118, 4.658, -12.429], [3.946, 7.403, -12.432], [1.46, 8.76, -12.436], [1.481, 11.767, -12.311], [3.96, 1.071, -12.29], [7.096, 10.181, -12.249], [3.217, 4.239, -11.081], [8.052, 1.532, -10.995], [7.796, 6.827, -10.951], [2.87, 10.132, -10.267], [5.516, 9.995, -9.972], [5.261, 5.91, -10.416], [5.96, 1.868, -9.777], [1.765, 5.947, -9.731], [2.018, 2.265, -9.676], [2.204, 8.147, -8.684], [6.081, 7.928, -8.725], [5.875, 4.011, -8.576], [2.226, 0.018, -8.646], [6.045, 11.881, -8.482], [1.803, 4.102, -8.146], [0.133, 11.992, -7.198], [0.074, 8.077, -7.246], [4.119, 8.032, -7.126], [4.077, 12.003, -7.041], [3.98, 3.998, -7.009], [7.759, 3.998, -6.949], [4.01, 1.982, -5.642], [4.024, 6.037, -5.668], [4.023, 9.999, -5.66], [8.004, 1.94, -5.676], [7.994, 6.086, -5.7], [8.048, 10.02, -5.728], [6.015, 10.024, -4.253], [6.015, 2.005, -4.253], [6.015, 6.015, -4.253], [2.005, 10.024, -4.253], [2.005, 2.005, -4.253], [2.005, 6.015, -4.253], [6.015, 0.0, -2.835], [6.015, 4.01, -2.835], [6.015, 8.019, -2.835], [2.005, 12.029, -2.835], [2.005, 4.01, -2.835], [2.005, 8.019, -2.835], [0.0, 8.019, -1.418], [0.0, 0.0, -1.418], [0.0, 4.01, -1.418], [4.01, 8.019, -1.418], [4.01, 0.0, -1.418], [4.01, 4.01, -1.418], [0.0, 10.024, 0.0], [0.0, 2.005, 0.0], [0.0, 6.015, 0.0], [4.01, 10.024, 0.0], [4.01, 2.005, 0.0], [4.01, 6.015, 0.0], [2.005, 6.015, 1.418], [2.005, 10.024, 1.418], [2.005, 2.005, 1.418], [6.015, 6.015, 1.418], [6.015, 10.024, 1.418], [6.015, 2.005, 1.418], [2.005, 8.019, 2.835], [2.005, 12.029, 2.835], [2.005, 4.01, 2.835], [6.015, 8.019, 2.835], [6.015, 12.029, 2.835], [6.015, 4.01, 2.835], [4.01, 4.01, 4.253], [4.01, 8.019, 4.253], [4.01, 0.0, 4.253], [8.019, 4.01, 4.253], [8.019, 8.019, 4.253], [8.019, 0.0, 4.253], [4.036, 6.013, 5.659], [3.992, 10.022, 5.693], [4.001, 2.001, 5.738], [8.059, 6.041, 5.665], [8.018, 10.008, 5.69], [7.996, 1.998, 5.677], [6.046, 6.084, 7.041], [2.051, 6.055, 7.072], [6.005, 10.035, 7.084], [1.948, 1.965, 7.115], [1.991, 10.001, 7.12], [6.036, 2.032, 7.148], [1.813, 4.036, 8.477], [6.216, 4.143, 8.53], [5.98, 12.006, 8.571], [1.755, 11.957, 8.591], [2.127, 7.996, 8.59], [6.023, 8.045, 8.566], [4.047, 4.206, 9.484], [0.077, 7.39, 9.745], [3.841, 0.036, 9.775], [7.818, 11.543, 10.195], [4.09, 8.004, 10.151], [7.737, 5.026, 10.368], [4.156, 2.172, 10.956], [1.868, 3.47, 11.093], [3.552, 5.649, 11.623], [5.924, 9.614, 11.934], [0.228, 1.527, 11.847], [3.476, 10.921, 12.049], [5.993, 6.709, 12.094], [0.313, 8.33, 12.086], [6.193, 3.558, 12.128], [5.84, 0.482, 12.217], [2.961, 8.272, 12.732], [0.85, 10.936, 12.792], [0.965, 5.753, 12.791], [2.749, 1.392, 13.102], [1.857, 3.62, 14.204], [3.838, 5.23, 14.5], [5.13, 8.131, 14.593], [6.733, 5.155, 14.588], [5.12, 2.08, 14.636], [6.713, 11.036, 14.654], [-0.022, 1.878, 14.653], [3.76, 11.004, 14.755], [0.087, 8.159, 14.746], [0.937, 11.098, 16.4], [0.931, 5.085, 16.381], [2.911, 2.13, 16.431], [2.912, 8.103, 16.375], [5.926, 0.568, 17.124], [5.937, 6.61, 17.077], [5.942, 3.594, 17.066], [5.926, 9.604, 17.133], [0.35, 2.054, 17.58], [0.37, 8.117, 17.598], [3.479, 11.116, 17.623], [3.492, 5.109, 17.507], [4.373, 2.097, 19.158], [4.362, 8.098, 19.118], [7.49, 11.116, 19.194], [7.507, 5.09, 19.108], [1.912, 3.576, 19.571], [1.937, 9.626, 19.647], [1.936, 0.577, 19.676], [1.92, 6.602, 19.595], [6.917, 2.084, 20.325], [6.914, 8.103, 20.291], [4.926, 11.112, 20.36], [4.952, 5.1, 20.234]]}, "structure_relaxed_in_r2scan": {"lattice_angstrom": [[8.019, 0.0, 0.0], [0.0, 12.029, 0.0], [0.338, 0.77, 37.075]], "species": ["Sc", "Sc", "Sn", "Sn", "Sc", "Sn", "Sc", "Sn", "Sc", "Sc", "Sc", "Sc", "Sc", "Sc", "As", "As", "Sc", "Sc", "As", "As", "As", "As", "Ga", "Ga", "Ga", "Sc", "Ga", "Ga", "Ga", "As", "As", "As", "As", "As", "As", "Ga", "Ga", "Ga", "Ga", "Ga", "Ga", "As", "As", "As", "As", "As", "As", "Ga", "Ga", "Ga", "Ga", "Ga", "Ga", "As", "As", "As", "As", "As", "As", "Ga", "Ga", "Ga", "Ga", "Ga", "Ga", "As", "As", "As", "As", "As", "As", "Ga", "Ga", "Ga", "Ga", "Ga", "Ga", "As", "As", "As", "As", "As", "As", "Ga", "Ga", "Ga", "Ga", "Ga", "Ga", "As", "As", "As", "As", "As", "As", "Ga", "Ga", "Ga", "Ga", "Ga", "Ga", "As", "As", "As", "As", "As", "As", "Ga", "Ga", "Ga", "Ga", "Ga", "Ga", "As", "Sc", "As", "Sc", "As", "As", "Sc", "As", "Sc", "Sc", "Sc", "Sc", "Sc", "Sc", "As", "Sc", "Sn", "Sn", "Sn", "Sn", "Sc", "Sc", "Sc", "Sc", "Sc", "Sc", "Sc", "Sc", "Sc", "Sc", "Sc", "Sn", "Sn", "Sn", "Sn", "Sn", "Sn", "Sn", "Sn", "Sc", "Sc", "Sc", "Sc", "Sc", "Sc", "Sc", "Sc"], "cartesian_positions_angstrom": [[7.391, 4.345, -15.055], [3.714, 7.391, -15.048], [2.368, 4.271, -15.079], [0.73, 7.402, -15.022], [3.741, 1.255, -14.95], [0.698, 1.257, -14.928], [7.307, 10.36, -14.899], [2.342, 10.341, -14.865], [4.657, 4.44, -13.357], [6.49, 7.386, -13.27], [6.466, 1.46, -13.05], [4.497, 10.334, -12.844], [1.62, 2.81, -12.62], [1.65, 5.808, -12.706], [7.124, 4.588, -12.41], [3.964, 7.354, -12.398], [1.472, 8.743, -12.422], [1.48, 11.773, -12.273], [3.908, 1.102, -12.258], [7.121, 10.152, -12.183], [3.225, 4.289, -11.055], [8.091, 1.535, -10.932], [7.806, 6.826, -10.978], [2.933, 10.126, -10.274], [5.556, 9.993, -9.973], [5.349, 5.88, -10.357], [5.848, 1.884, -9.937], [1.748, 5.939, -9.731], [2.038, 2.27, -9.657], [2.187, 8.15, -8.679], [6.033, 7.934, -8.666], [5.912, 3.96, -8.553], [2.223, 0.004, -8.641], [6.04, 11.928, -8.515], [1.825, 4.102, -8.118], [0.114, 11.991, -7.22], [0.056, 8.084, -7.261], [4.107, 8.044, -7.12], [4.088, 12.007, -7.049], [4.008, 4.002, -7.013], [7.774, 3.987, -6.93], [4.013, 1.985, -5.638], [4.02, 6.045, -5.661], [4.018, 10.01, -5.646], [8.007, 1.924, -5.665], [7.994, 6.094, -5.69], [8.043, 10.021, -5.72], [6.015, 10.024, -4.253], [6.015, 2.005, -4.253], [6.015, 6.015, -4.253], [2.005, 10.024, -4.253], [2.005, 2.005, -4.253], [2.005, 6.015, -4.253], [6.015, 0.0, -2.835], [6.015, 4.01, -2.835], [6.015, 8.019, -2.835], [2.005, 12.029, -2.835], [2.005, 4.01, -2.835], [2.005, 8.019, -2.835], [0.0, 8.019, -1.418], [0.0, 0.0, -1.418], [0.0, 4.01, -1.418], [4.01, 8.019, -1.418], [4.01, 0.0, -1.418], [4.01, 4.01, -1.418], [0.0, 10.024, 0.0], [0.0, 2.005, 0.0], [0.0, 6.015, 0.0], [4.01, 10.024, 0.0], [4.01, 2.005, 0.0], [4.01, 6.015, 0.0], [2.005, 6.015, 1.418], [2.005, 10.024, 1.418], [2.005, 2.005, 1.418], [6.015, 6.015, 1.418], [6.015, 10.024, 1.418], [6.015, 2.005, 1.418], [2.005, 8.019, 2.835], [2.005, 12.029, 2.835], [2.005, 4.01, 2.835], [6.015, 8.019, 2.835], [6.015, 12.029, 2.835], [6.015, 4.01, 2.835], [4.01, 4.01, 4.253], [4.01, 8.019, 4.253], [4.01, 0.0, 4.253], [8.019, 4.01, 4.253], [8.019, 8.019, 4.253], [8.019, 0.0, 4.253], [4.056, 6.022, 5.646], [3.995, 10.021, 5.693], [4.075, 1.999, 5.705], [8.049, 6.043, 5.653], [8.02, 10.005, 5.684], [8.043, 1.997, 5.677], [6.05, 6.085, 7.062], [2.06, 6.082, 7.025], [6.012, 10.024, 7.094], [2.047, 1.934, 7.073], [1.991, 10.012, 7.126], [6.088, 2.006, 7.164], [1.902, 4.033, 8.327], [6.258, 4.136, 8.531], [6.044, 11.985, 8.572], [1.807, 11.978, 8.571], [2.107, 7.992, 8.573], [6.021, 8.039, 8.593], [4.069, 4.205, 9.467], [0.081, 7.372, 9.801], [3.899, -0.066, 9.789], [7.886, 11.486, 10.223], [4.043, 8.043, 10.157], [7.585, 5.056, 10.476], [4.087, 2.129, 10.889], [1.768, 3.432, 10.875], [3.477, 5.609, 11.69], [5.876, 9.634, 11.892], [0.17, 1.547, 11.897], [3.395, 10.913, 12.078], [5.896, 6.687, 12.173], [0.244, 8.297, 12.108], [5.996, 3.585, 12.132], [5.744, 0.513, 12.254], [2.897, 8.246, 12.762], [0.803, 10.944, 12.83], [0.88, 5.664, 12.761], [2.69, 1.444, 13.085], [1.811, 3.616, 14.296], [3.785, 5.256, 14.53], [5.082, 8.169, 14.608], [6.689, 5.124, 14.599], [5.045, 2.099, 14.651], [6.649, 11.019, 14.651], [-0.09, 1.877, 14.657], [3.679, 10.988, 14.75], [0.055, 8.168, 14.749], [0.857, 11.103, 16.436], [0.876, 5.094, 16.393], [2.849, 2.131, 16.444], [2.878, 8.113, 16.423], [5.876, 0.568, 17.091], [5.89, 6.612, 17.062], [5.877, 3.593, 17.079], [5.872, 9.606, 17.149], [0.294, 2.053, 17.592], [0.322, 8.108, 17.607], [3.423, 11.128, 17.628], [3.433, 5.12, 17.521], [4.33, 2.081, 19.175], [4.319, 8.09, 19.138], [7.427, 11.126, 19.211], [7.453, 5.095, 19.116], [1.865, 3.574, 19.582], [1.888, 9.629, 19.641], [1.879, 0.573, 19.697], [1.87, 6.607, 19.638], [6.884, 2.074, 20.337], [6.877, 8.107, 20.292], [4.864, 11.103, 20.374], [4.896, 5.105, 20.236]]}}, {"contact_face": "(10-10)", "contact_strains_percent": [1.0, -7.0], "area_angstrom2": 96.5, "formula": "As53Ga48Sc40Sn16", "electron_barrier_eV": 0.35, "hole_barrier_eV": 0.88, "interface_energy_J_per_m2": -0.63, "depth_of_the_deepest_atom_whose_bonding_differs_from_the_bulks_angstrom": 4.2, "k_mesh": [6, 2, 1], "largest_force_eV_per_angstrom": 0.058, "relaxation_settled": true, "thickest_mixed_layer_angstrom": 4.9, "contact_atoms": 56, "contact_atoms_over_3.6_angstrom_from_the_semiconductors": 22, "structure_from_the_learned_potential": {"lattice_angstrom": [[4.01, 4.01, 0.0], [-12.029, 12.029, 0.0], [5.648, -3.165, 36.36]], "species": ["Sc", "Sn", "Sc", "Sn", "Sn", "Sc", "Sn", "Sc", "As", "Sc", "Sc", "Sc", "Sc", "Sc", "As", "Ga", "As", "As", "Sc", "Sc", "Ga", "Sc", "Ga", "Ga", "Ga", "Ga", "Sc", "As", "As", "As", "As", "As", "As", "Ga", "Ga", "Ga", "Ga", "Ga", "Ga", "As", "As", "As", "As", "As", "As", "Ga", "Ga", "Ga", "Ga", "Ga", "Ga", "As", "As", "As", "As", "As", "As", "Ga", "Ga", "Ga", "Ga", "Ga", "Ga", "As", "As", "As", "As", "As", "As", "Ga", "Ga", "Ga", "Ga", "Ga", "Ga", "As", "As", "As", "As", "As", "As", "Ga", "Ga", "Ga", "Ga", "Ga", "Ga", "As", "As", "As", "As", "As", "As", "Ga", "Ga", "Ga", "Ga", "Ga", "Ga", "As", "As", "As", "As", "As", "As", "Ga", "Ga", "Ga", "Ga", "Ga", "Sc", "Ga", "As", "As", "Sc", "As", "As", "Sc", "As", "Sc", "Sc", "Sc", "Sc", "As", "Sc", "As", "Sc", "Sn", "Sn", "Sc", "Sn", "Sn", "Sc", "Sc", "Sc", "Sc", "Sc", "Sc", "Sc", "Sc", "Sc", "Sn", "Sn", "Sn", "Sn", "Sn", "Sn", "Sn", "Sn", "Sc", "Sc", "Sc", "Sc", "Sc", "Sc", "Sc", "Sc"], "cartesian_positions_angstrom": [[3.78, 4.124, -14.531], [-9.372, 13.16, -14.49], [-0.941, 4.916, -14.409], [0.111, 7.849, -14.325], [-5.985, 14.009, -14.363], [-7.118, 11.073, -14.328], [-3.188, 7.142, -14.154], [-2.01, 9.958, -14.084], [-4.471, 10.761, -13.958], [1.803, 6.157, -12.751], [1.185, 2.718, -12.584], [-5.332, 8.84, -12.354], [-7.824, 13.707, -12.12], [-4.862, 12.497, -11.932], [3.594, 4.402, -11.897], [-4.303, 6.351, -11.738], [-0.432, 4.618, -11.806], [-7.321, 10.83, -11.649], [-1.409, 7.222, -11.611], [-9.875, 11.752, -11.528], [-2.806, 4.34, -11.088], [-2.708, 10.104, -10.535], [1.876, 5.872, -10.005], [-5.521, 10.277, -9.897], [-9.383, 14.012, -9.893], [-6.627, 13.857, -9.713], [-3.794, 6.091, -9.029], [-1.914, 8.1, -8.807], [-6.005, 8.066, -8.749], [-10.034, 11.971, -8.541], [-2.061, 3.995, -8.509], [1.994, 3.914, -8.518], [-5.984, 12.023, -8.315], [-3.988, 8.183, -7.178], [-0.019, 3.963, -7.114], [-0.01, 0.012, -7.106], [-7.899, 8.1, -7.09], [-0.029, 7.901, -7.075], [-8.087, 11.979, -7.038], [-8.002, 10.017, -5.621], [-8.025, 14.032, -5.683], [-4.015, 6.042, -5.763], [-3.98, 10.08, -5.693], [-0.012, 1.992, -5.666], [-0.021, 5.958, -5.662], [-6.015, 6.015, -4.253], [-6.015, 10.024, -4.253], [-2.005, 2.005, -4.253], [-2.005, 6.015, -4.253], [-10.024, 10.024, -4.253], [-10.024, 14.034, -4.253], [-6.015, 8.019, -2.835], [-6.015, 12.029, -2.835], [-2.005, 4.01, -2.835], [-2.005, 8.019, -2.835], [-10.024, 12.029, -2.835], [2.005, 4.01, -2.835], [-4.01, 4.01, -1.418], [-4.01, 8.019, -1.418], [0.0, 0.0, -1.418], [0.0, 4.01, -1.418], [-8.019, 8.019, -1.418], [-8.019, 12.029, -1.418], [-4.01, 6.015, 0.0], [-4.01, 10.024, 0.0], [0.0, 2.005, 0.0], [0.0, 6.015, 0.0], [-8.019, 10.024, 0.0], [-8.019, 14.034, 0.0], [-2.005, 2.005, 1.418], [-2.005, 6.015, 1.418], [-10.024, 10.024, 1.418], [2.005, 2.005, 1.418], [-6.015, 6.015, 1.418], [-6.015, 10.024, 1.418], [-2.005, 4.01, 2.835], [-2.005, 8.019, 2.835], [-10.024, 12.029, 2.835], [2.005, 4.01, 2.835], [-6.015, 8.019, 2.835], [-6.015, 12.029, 2.835], [0.0, 0.0, 4.253], [0.0, 4.01, 4.253], [-8.019, 8.019, 4.253], [-8.019, 12.029, 4.253], [-4.01, 4.01, 4.253], [-4.01, 8.019, 4.253], [-0.082, 2.017, 5.673], [-0.043, 6.026, 5.711], [-8.0, 10.013, 5.686], [-7.966, 14.03, 5.656], [-3.963, 6.002, 5.695], [-4.01, 10.026, 5.693], [1.998, 2.121, 6.916], [-5.978, 14.023, 7.096], [-1.968, 9.96, 7.043], [-6.013, 10.005, 7.11], [-2.094, 2.079, 7.161], [-2.004, 5.995, 7.214], [-10.084, 12.181, 8.409], [1.948, 4.002, 8.433], [-5.968, 7.932, 8.484], [-1.885, 8.052, 8.593], [-6.139, 11.993, 8.643], [-2.015, 4.019, 8.789], [-3.98, 11.773, 9.811], [0.121, 3.167, 9.854], [-3.948, 7.917, 9.878], [-0.156, 0.348, 9.962], [-8.404, 13.125, 10.012], [-9.91, 10.299, 10.287], [0.004, 7.646, 10.313], [-4.131, 9.899, 11.446], [-3.702, 6.084, 11.623], [-0.969, 5.291, 11.909], [-8.179, 9.059, 11.87], [1.523, 4.323, 11.942], [-6.811, 11.527, 11.998], [-9.668, 12.296, 12.07], [0.131, 1.971, 12.367], [-1.942, 8.461, 12.339], [-5.788, 7.993, 12.458], [-8.317, 14.691, 12.43], [-6.043, 6.213, 14.392], [-4.505, 11.017, 14.272], [0.008, 0.372, 14.506], [-3.432, 5.932, 14.437], [-1.44, 3.651, 14.5], [-0.543, 6.974, 14.508], [1.437, 4.706, 14.592], [-6.612, 13.161, 14.547], [-7.231, 9.881, 14.587], [-9.422, 12.034, 14.676], [-8.211, 14.672, 16.504], [-2.164, 8.564, 16.447], [0.229, 2.125, 16.505], [-5.699, 8.129, 16.299], [-6.953, 11.456, 17.086], [-0.963, 5.342, 17.05], [-8.951, 9.425, 16.932], [-2.963, 3.345, 17.084], [1.838, 4.53, 17.572], [-4.129, 10.578, 17.349], [-9.805, 12.262, 17.56], [-3.788, 6.187, 17.414], [-0.779, 3.225, 19.247], [-6.823, 9.216, 19.007], [-7.12, 13.598, 19.112], [-1.093, 7.529, 19.16], [2.051, 2.38, 19.655], [-3.976, 8.388, 19.422], [0.016, 0.395, 19.6], [-5.968, 6.379, 19.476], [-8.674, 11.114, 20.22], [-2.686, 5.166, 20.231], [0.805, 5.676, 20.399], [-5.278, 11.686, 20.162]]}, "structure_relaxed_in_r2scan": {"lattice_angstrom": [[4.01, 4.01, 0.0], [-12.029, 12.029, 0.0], [5.67, -3.229, 36.213]], "species": ["Sc", "Sn", "Sc", "Sn", "Sn", "Sc", "Sn", "Sc", "As", "Sc", "Sc", "Sc", "Sc", "Sc", "As", "Ga", "As", "As", "Sc", "Sc", "Ga", "Sc", "Ga", "Ga", "Ga", "Ga", "Sc", "As", "As", "As", "As", "As", "As", "Ga", "Ga", "Ga", "Ga", "Ga", "Ga", "As", "As", "As", "As", "As", "As", "Ga", "Ga", "Ga", "Ga", "Ga", "Ga", "As", "As", "As", "As", "As", "As", "Ga", "Ga", "Ga", "Ga", "Ga", "Ga", "As", "As", "As", "As", "As", "As", "Ga", "Ga", "Ga", "Ga", "Ga", "Ga", "As", "As", "As", "As", "As", "As", "Ga", "Ga", "Ga", "Ga", "Ga", "Ga", "As", "As", "As", "As", "As", "As", "Ga", "Ga", "Ga", "Ga", "Ga", "Ga", "As", "As", "As", "As", "As", "As", "Ga", "Ga", "Ga", "Ga", "Ga", "Sc", "Ga", "As", "As", "Sc", "As", "As", "Sc", "As", "Sc", "Sc", "Sc", "Sc", "As", "Sc", "As", "Sc", "Sn", "Sn", "Sc", "Sn", "Sn", "Sc", "Sc", "Sc", "Sc", "Sc", "Sc", "Sc", "Sc", "Sc", "Sn", "Sn", "Sn", "Sn", "Sn", "Sn", "Sn", "Sn", "Sc", "Sc", "Sc", "Sc", "Sc", "Sc", "Sc", "Sc"], "cartesian_positions_angstrom": [[3.774, 4.187, -14.454], [-9.392, 13.194, -14.415], [-0.939, 5.014, -14.314], [0.105, 8.0, -14.201], [-6.016, 14.072, -14.349], [-7.188, 11.109, -14.331], [-3.214, 7.252, -14.092], [-2.111, 10.124, -14.058], [-4.619, 10.697, -14.015], [1.829, 6.187, -12.741], [1.183, 2.823, -12.57], [-5.294, 8.846, -12.338], [-7.799, 13.741, -12.103], [-4.761, 12.538, -12.091], [3.61, 4.417, -11.838], [-4.361, 6.238, -11.77], [-0.378, 4.788, -11.69], [-7.306, 10.912, -11.656], [-1.444, 7.313, -11.547], [-9.858, 11.79, -11.544], [-2.748, 4.347, -11.088], [-2.72, 10.175, -10.483], [1.922, 5.883, -9.994], [-5.57, 10.282, -9.896], [-9.341, 14.026, -9.874], [-6.591, 13.875, -9.724], [-3.783, 6.06, -9.107], [-1.929, 8.103, -8.795], [-5.97, 8.078, -8.703], [-10.026, 11.994, -8.527], [-2.078, 3.975, -8.474], [1.986, 3.924, -8.5], [-5.972, 12.044, -8.304], [-3.948, 8.153, -7.146], [-0.035, 3.958, -7.104], [-0.012, 0.014, -7.105], [-7.882, 8.095, -7.083], [-0.054, 7.906, -7.063], [-8.07, 11.989, -7.044], [-8.006, 10.026, -5.614], [-8.023, 14.038, -5.673], [-4.015, 6.032, -5.738], [-3.986, 10.077, -5.677], [-0.008, 1.99, -5.654], [-0.021, 5.952, -5.654], [-6.015, 6.015, -4.253], [-6.015, 10.024, -4.253], [-2.005, 2.005, -4.253], [-2.005, 6.015, -4.253], [-10.024, 10.024, -4.253], [-10.024, 14.034, -4.253], [-6.015, 8.019, -2.835], [-6.015, 12.029, -2.835], [-2.005, 4.01, -2.835], [-2.005, 8.019, -2.835], [-10.024, 12.029, -2.835], [2.005, 4.01, -2.835], [-4.01, 4.01, -1.418], [-4.01, 8.019, -1.418], [0.0, 0.0, -1.418], [0.0, 4.01, -1.418], [-8.019, 8.019, -1.418], [-8.019, 12.029, -1.418], [-4.01, 6.015, 0.0], [-4.01, 10.024, 0.0], [0.0, 2.005, 0.0], [0.0, 6.015, 0.0], [-8.019, 10.024, 0.0], [-8.019, 14.034, 0.0], [-2.005, 2.005, 1.418], [-2.005, 6.015, 1.418], [-10.024, 10.024, 1.418], [2.005, 2.005, 1.418], [-6.015, 6.015, 1.418], [-6.015, 10.024, 1.418], [-2.005, 4.01, 2.835], [-2.005, 8.019, 2.835], [-10.024, 12.029, 2.835], [2.005, 4.01, 2.835], [-6.015, 8.019, 2.835], [-6.015, 12.029, 2.835], [0.0, 0.0, 4.253], [0.0, 4.01, 4.253], [-8.019, 8.019, 4.253], [-8.019, 12.029, 4.253], [-4.01, 4.01, 4.253], [-4.01, 8.019, 4.253], [-0.077, 2.019, 5.661], [-0.046, 6.027, 5.695], [-8.01, 10.012, 5.678], [-7.962, 14.029, 5.64], [-3.968, 6.001, 5.681], [-4.016, 10.027, 5.676], [2.01, 2.114, 6.91], [-5.986, 14.033, 7.106], [-1.982, 9.951, 7.038], [-6.018, 10.004, 7.103], [-2.088, 2.071, 7.156], [-2.01, 5.975, 7.219], [-10.056, 12.186, 8.407], [1.992, 4.002, 8.411], [-5.979, 7.932, 8.458], [-1.913, 8.04, 8.571], [-6.186, 11.997, 8.624], [-2.008, 4.004, 8.776], [-4.004, 11.77, 9.765], [0.172, 3.149, 9.846], [-3.967, 7.897, 9.876], [-0.107, 0.338, 9.97], [-8.442, 13.263, 10.023], [-9.877, 10.267, 10.283], [-0.018, 7.67, 10.3], [-4.122, 9.916, 11.375], [-3.701, 6.076, 11.598], [-0.982, 5.315, 11.898], [-8.135, 9.046, 11.85], [1.47, 4.331, 11.873], [-6.819, 11.54, 11.983], [-9.558, 12.256, 12.049], [0.269, 1.937, 12.41], [-1.975, 8.532, 12.421], [-5.708, 8.085, 12.515], [-8.342, 14.688, 12.443], [-5.987, 6.31, 14.361], [-4.454, 11.008, 14.242], [0.005, 0.333, 14.458], [-3.428, 5.896, 14.397], [-1.412, 3.656, 14.434], [-0.536, 6.956, 14.443], [1.465, 4.713, 14.543], [-6.615, 13.102, 14.515], [-7.218, 9.919, 14.581], [-9.447, 12.007, 14.653], [-8.227, 14.661, 16.418], [-2.214, 8.595, 16.309], [0.237, 2.12, 16.409], [-5.691, 8.125, 16.262], [-6.995, 11.49, 17.089], [-0.964, 5.329, 16.923], [-8.952, 9.424, 16.846], [-2.966, 3.334, 16.977], [1.849, 4.534, 17.532], [-4.147, 10.602, 17.322], [-9.844, 12.234, 17.538], [-3.785, 6.164, 17.382], [-0.78, 3.216, 19.097], [-6.821, 9.203, 18.92], [-7.114, 13.658, 19.033], [-1.131, 7.536, 18.991], [2.071, 2.366, 19.557], [-3.992, 8.396, 19.321], [0.011, 0.418, 19.607], [-5.98, 6.374, 19.415], [-8.675, 11.152, 20.15], [-2.699, 5.137, 20.142], [0.793, 5.661, 20.218], [-5.271, 11.684, 20.072]]}}], "notes_on_the_results": {"notes": ["in cells 1 and 2 the two interfaces together are rich in the semiconductor's anions, as the search could choose among a face's endings and add atoms; a real contact with fewer to draw on could have another barrier", "at electron barriers under 0.23 eV the Fermi level is inside r²SCAN's own conduction band, whose electrons may hold the barrier up", "in all of its cells the two crystals have mixed, so the interface isn't abrupt: the barrier there is that of the mixed layer found, and not of the contact's own crystal and face, and the interface energy includes the heat of that reaction, as far as this thin cell and short search let it go", "the search could add or remove atoms at the chemical potentials given, as if from a reservoir, and the interface energy includes what that gained; had the two crystals been their only source, with pure elements left over, the same cells would give 0.39 J/m², or less if those elements reacted in turn", "the calculated gap is 0.2 to 0.4 eV narrower than the measured one"]}, "run_times": ["structure search with the learned potential PET-MAD, 2 runs (157 to 160 atoms): 679 to 945 s each on 16 vCPUs (AMD EPYC).", "r²SCAN relaxation in our DFT code, 2 runs (157 to 160 atoms): 256 to 428 s each on 16 vCPUs (AMD EPYC).", "r²SCAN single point in our DFT code (160 atoms): 627 s on 60 vCPUs (Intel Xeon).", "r²SCAN single point in our DFT code (157 atoms): 166 s on 60 vCPUs (AMD EPYC)."]}